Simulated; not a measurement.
{"property": "structure and energy of a dislocation's core", "host": "GaN", "host_structure": "wurtzite", "dislocation": "basal 30° Shockley partial", "burgers_vector": "1/3⟨1-100⟩, 1.84 Å long", "line": "⟨11-20⟩", "glide_plane": "(0001)", "form": "N core: shuffle set, without the glide set's core column; Ga core: another bonding, which relaxed from the start 'shuffle set, without the glide set's core column'", "series": "The basal 30° Shockley partial by host and by form, and the dislocations of GaN.", "cell": "A periodic cell of 284 atoms, 6.4 Å long along the line, has two straight dislocations of opposite sign, joined by a ribbon of I2 stacking fault. Each lies 15 Å from the nearest other, and the cell was strained to cancel its mean stress, except along the line. The two cores are chemically unlike, and can carry opposite charges, which shifts each one's electrostatic potential.", "method": "Plane-wave PAW DFT, at 0 K, with no vibrations or spin–orbit coupling. Every run has a cutoff of 330 eV (the middle of its fade, and below the program's default for many elements) and Gaussian smearing of 0.01 eV. r²SCAN relaxed the structures, at its own lattice. The values in HSE06 and a dielectric-dependent r²SCAN hybrid (18.4% exact exchange, which is 1/ε∞ in r²SCAN) are single points on those. Each supercell's energy follows the DFT code's search for lower electronic states, magnetic ones included. Forces are under 0.005 eV/Å on a 1×1×2 k-mesh that is shifted by a quarter step. The final energies and bands are on Γ-centred meshes, of 1×1×6 in r²SCAN, and 1×1×4 in HSE06 and the dielectric-dependent r²SCAN hybrid.", "search": "Classical potentials, fitted to other crystals of this sort or to this one, relaxed 718 starts from elasticity, some after heating. DFT relaxed 3 of their low or well-known forms. The learned potential PET-MAD then relaxed 320 random leaps from the lowest, and DFT relaxed 2 of its other forms. Only neutral, stoichiometric cells of this period were tried.", "definition": "Energies are for each Å of one dislocation, as the mean of the two. The excess is over the same atoms in the perfect crystal, and depends on this cell. The core's energy is that less the array's anisotropic elastic energy and the fault's, such that a lone dipole of width d along x has 2 E_core + 2 K ln(d/b) + γd. So it depends on the choice of b as the core's radius. The excess volume is the cell's over the crystal's for the same atoms, at the crystal's length along the line. It includes the change that would cancel the relaxation's leftover stress, by linear elasticity. Forms are compared by the core's energy, with r²SCAN's elastic and fault energies in every method.", "known_errors": "This kind of calculation missed its check against measurements. Only 4 of 11 HSE06 level depths were within a factor of 1.5 (median error 61%), and those of partials in CdTe, ZnSe and GaN, which charge each other in these cells, were 680–850% too deep. r²SCAN matched 9 of 11 imaged forms, no better than guessing, missing AlN's edge and GaN's mixed core. Two spacings in CdTe were 1% and 11% too wide. Energies and bond lengths are unchecked. For the lowest forms of 12 partials and Lomer dislocations, a cell with 1.8 times the atoms changed the core's energy by 0.005 eV/Å (2%) on average, and the array's HSE06 gap by 0.05 eV (5%). Split and metallic cores can change several times as much. In 19 random cases, twice as many leaps from another seed found a lower form twice, by up to 0.015 eV/Å (4%), and once missed the first search's, by 0.07 eV/Å (12%). In 58 tests of r²SCAN, PBEsol and RPBE on small cells, these settings gave forces within 0.5% of those at 600 eV with the default cores.", "doubts": ["Some of these results are doubtful; see the notes after them."], "excess_energy_eV_per_ang": {"r²SCAN": 1.366, "HSE06": 1.427, "dielectric-dependent r²SCAN hybrid": 1.454}, "agreement": "They span 0.088 eV/Å, or 6% of their mean size.", "in_r²SCAN": {"core_energy_eV_per_ang": 1.0, "elastic_energy_eV_per_ang": 0.342, "prefactor_K_eV_per_ang": 0.198, "fault_energy_mJ_per_m2": 52, "excess_volume_ang3_per_ang": 3.0, "crystal": {"lattice_ang": {"a": 3.184, "c": 5.184}, "stiffness_GPa": {"C11": 364, "C12": 133, "C13": 95, "C33": 401, "C44": 98}}}, "forms": {"energy_over_r²SCAN's_lowest_form_eV_per_ang": {"Ga core: glide set, with its core atoms paired along the line; N core: glide set, unreconstructed": {"r²SCAN": 0.0, "HSE06": 0.0, "dielectric-dependent r²SCAN hybrid": 0.0}, "N core: shuffle set, without the glide set's core column; Ga core: another bonding, which relaxed from the start 'shuffle set, without the glide set's core column'": {"r²SCAN": 0.574, "HSE06": 0.597, "dielectric-dependent r²SCAN hybrid": 0.6}}, "agreement": "No method puts another form more than 0.005 eV/Å below r²SCAN's lowest."}, "Kohn_Sham_levels": {"about": "In eV above the perfect crystal's valence edge, as the potential at the atoms farthest from the cores places it, and at the mesh's k-points. They include the shifts from the array's strain and its fault. Where has_gap is false, bands overlap or are partly filled. bands has up to four filled and four empty ones that reach into the gap (in a magnetic cell each is one spin's), each as its lowest and highest level, its filling, and at its end nearest mid-gap its shares within 2.3 bonds of the N core and the Ga core (where an even spread gives 0.11).", "r²SCAN": {"crystal's_gap": 2.37, "highest_filled_level": 0.38, "lowest_empty_level": 1.09, "has_gap": true, "sum_of_the_moments'_sizes_muB": 4.0}, "HSE06": {"crystal's_gap": 3.21, "highest_filled_level": 0.78, "lowest_empty_level": 1.82, "has_gap": true, "sum_of_the_moments'_sizes_muB": 4.0, "bands": [[-0.01, 0.14, 1.0, 0.38, 0.01], [-0.01, 0.2, 1.0, 0.57, 0.01], [0.5, 0.7, 1.0, 0.87, 0.0], [0.7, 0.78, 1.0, 0.91, 0.0], [1.82, 1.99, 0.0, 0.84, 0.0], [1.9, 1.99, 0.0, 0.83, 0.0], [1.98, 2.08, 0.0, 0.94, 0.0], [2.08, 2.16, 0.0, 0.9, 0.0]]}, "dielectric-dependent r²SCAN hybrid": {"crystal's_gap": 3.7, "highest_filled_level": 0.88, "lowest_empty_level": 2.37, "has_gap": true, "sum_of_the_moments'_sizes_muB": 4.02}}, "structure_in_r²SCAN": {"about": "z is along the line, and y normal to (0001). The atoms nearest to a core are given as element, x, y and z in Å from its middle, and Löwdin charge in e (less the cell's mean). Atoms count as bonded within 1.2 times the crystal's bond, and like ones that share no unlike neighbour within 1.22 times their covalent radii's sum and 1.4 bonds (1.5 if both lack a neighbour). A core is named after the element of most of its oddly bonded atoms.", "cell_ang": [[16.94, -15.52, 0.63], [16.12, 15.52, -0.76], [0.0, 0.0, 6.37]], "N core": {"period_ang": 3.18, "in_6.37_ang_of_line": {"rings_of_3_4_5_or_7_atoms": {}, "atoms_without_their_four_usual_neighbours": {"N bonded to 3 Ga": 6}}, "shortest_and_longest_bonds_ang": {"Ga–N": [1.88, 1.99]}, "least_and_greatest_bond_angle_deg": [98, 123], "least_and_greatest_Voronoi_volume_percent_over_the_crystal's": [-3.0, 35.1], "electron's_potential_energy_around_it_over_the_far_atoms'_eV": 0.11, "atoms": ["N 1.61 -0.89 5.58 -0.63", "N 1.61 -0.89 2.39 -0.63", "N -0.12 1.84 6.02 -0.74", "N -0.12 1.84 2.84 -0.74", "N -1.86 -0.90 3.23 -0.65", "N -1.86 -0.90 0.04 -0.65", "Ga 2.38 -0.17 0.81 0.84", "Ga 2.38 -0.17 4.00 0.84", "Ga 0.76 2.34 4.42 0.84", "Ga 0.76 2.34 1.24 0.84", "Ga -2.63 -0.18 4.81 0.86", "Ga -2.63 -0.18 1.62 0.86", "Ga 1.24 -2.77 2.16 0.85", "Ga 1.24 -2.77 5.34 0.85", "Ga -1.92 2.37 6.20 0.84", "Ga -1.92 2.37 3.01 0.84", "N 2.59 1.74 4.23 -0.84", "N 2.59 1.74 1.04 -0.84", "Ga -1.56 -2.79 0.28 0.84", "Ga -1.56 -2.79 3.46 0.84", "N -2.82 1.74 4.62 -0.84", "N -2.82 1.74 1.44 -0.84", "N 0.28 -3.41 0.53 -0.83", "N 0.28 -3.41 3.72 -0.83"]}, "Ga core": {"period_ang": 3.18, "in_6.37_ang_of_line": {"rings_of_3_4_5_or_7_atoms": {"5": 8}, "atoms_without_their_four_usual_neighbours": {"Ga bonded to 1 Ga and 3 N": 4, "Ga bonded to 2 Ga and 3 N": 2}}, "shortest_and_longest_bonds_ang": {"Ga–N": [1.92, 2.01], "Ga–Ga": [2.86, 2.87]}, "least_and_greatest_bond_angle_deg": [63, 147], "least_and_greatest_Voronoi_volume_percent_over_the_crystal's": [-3.0, 26.1], "electron's_potential_energy_around_it_over_the_far_atoms'_eV": -0.14, "atoms": ["Ga -1.34 0.74 0.70 0.62", "Ga -1.34 0.74 3.89 0.62", "Ga 0.13 -1.69 3.51 0.65", "Ga 0.13 -1.69 0.32 0.65", "Ga 1.60 0.75 0.04 0.63", "Ga 1.60 0.75 3.22 0.63", "N -2.34 0.17 2.28 -0.81", "N -2.35 0.17 5.47 -0.81", "N -0.74 -2.37 5.11 -0.82", "N -0.74 -2.37 1.93 -0.82", "N 2.60 0.18 4.83 -0.82", "N 2.61 0.18 1.64 -0.82", "N -1.24 2.69 1.02 -0.81", "N -1.24 2.69 4.21 -0.81", "N 1.92 -2.39 3.36 -0.83", "N 1.92 -2.39 0.18 -0.83", "Ga -2.56 -1.76 5.29 0.84", "Ga -2.56 -1.76 2.11 0.84", "N 1.54 2.71 2.94 -0.82", "N 1.54 2.71 6.12 -0.82", "Ga 2.81 -1.76 1.75 0.84", "Ga 2.81 -1.76 4.94 0.84", "Ga -0.29 3.36 2.66 0.82", "Ga -0.29 3.36 5.85 0.82"]}}, "notes_on_the_results": {"doubts": ["In HSE06 the lowest form narrows the gap by 2.86 eV, about 850% more than the 0.30 eV from the cathodoluminescence of such pairs of partials (Medvedev et al., 2018)."]}, "run_times": ["r²SCAN relaxations of a clean dipole's atoms and cell, in the DFT code, 4 runs (284 to 288 atoms): 584 to 3,320 s each on 16 vCPUs (AMD EPYC).", "r²SCAN single point of a clean dipole, with a search for lower electronic states, in the DFT code (284 atoms): 1,185 s on 16 vCPUs (AMD EPYC).", "HSE06 single point of a clean dipole, with a search for lower electronic states, in the DFT code (284 atoms): 43 s on one H200.", "dielectric-dependent r²SCAN hybrid single point of a clean dipole, with a search for lower electronic states, in the DFT code (284 atoms): 54 s on one H200.", "r²SCAN relaxations of the stacking fault alone, in the DFT code (12 atoms): 32 s on 8 vCPUs (AMD EPYC).", "a search for other forms of the cores, with the learned potential PET-MAD, 2 runs (284 to 288 atoms): 456 to 796 s each on 16 vCPUs (AMD EPYC, Intel Xeon).", "r²SCAN single point of the perfect supercell, with a search for lower electronic states, in the DFT code (288 atoms): 204 s on 16 vCPUs (AMD EPYC).", "HSE06 single point of the perfect supercell, with a search for lower electronic states, in the DFT code (288 atoms): 27 s on one H200.", "dielectric-dependent r²SCAN hybrid single point of the perfect supercell, with a search for lower electronic states, in the DFT code (288 atoms): 42 s on one H200."]}